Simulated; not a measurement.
{"material": "Pm-3m LaMg(111) on P-3m1 PtSe₂(0001)", "family": "joints between two conductors", "design": {"substrate": "PtSe2", "film": "LaMg", "fit": 1}, "method": "One abrupt interface between two stoichiometric slabs in vacuum, at 0 K, with the film strained to the substrate. Indices are on the axes of each space group's standard setting. Each crystal was relaxed beforehand in r²SCAN+rVV10 in VASP. The learned potential PET-MAD ranked its faces and endings, and with D3 chose the arrangement, and but for magnetic metals and some other magnets set the film's thinning and inner displacements and each slab's far face, which DFT holds as they are. r²SCAN+rVV10 in our DFT code (PAW, 480 eV, dipole correction) relaxed up to 6 Å on each side of the interface, and the same atoms of each slab alone, for up to three pairs of endings. The values are those of the pair with the highest work of separation less the cost of its two cuts, which is the potential's less what the bare slabs gain in DFT.", "check_against_measurements": {"summary": "The works were compared with published values for 30 pairs. The 6 pairs of solid elements, whose values rest on estimated surface energies, were 0.27 J/m² off (root mean square), but the 24 of a metal on a carbide, nitride or boride, mostly measured as liquid drops and then raised by 28% (the median by which the solid metals' calculated surface energies exceed their liquids' measured surface tensions), were 1.3 J/m² too high on average, and their differences hardly beat predicting none (1.15 against 1.26 J/m²). The work functions of 41 faces, nearly all of elements, were 0.31 eV off, and 0.11 eV too low on average. Works between other compounds, and the distance, are unchecked. About a fifth of the library was added after this comparison: most of its magnets, ordered alloys and semimetals, every crystal of over 24 atoms, and those with Pr, Nd or a noble gas.", "properties": {"work of separation": {"bar": "missed, with an error in a change of 1.18 J/m², against a bar of 0.45 and 1.44 for predicting no change", "least_change_taken_as_resolved": "1.45 J/m²"}, "contact potential": {"bar": "missed, with an error in a change of 0.41 eV, against a bar of 0.30 and 0.82 for predicting no change", "least_change_taken_as_resolved": "0.45 eV"}}}, "warnings": ["Nothing tests how far the two crystals would react in time, or whether this interface could be grown. Other faces, endings or oxygen contents can give very different values."], "caution": "Some of these results are doubtful; see the notes after them.", "substrate": {"formula": "PtSe2", "space_group": "P-3m1", "lattice_lengths_A": [3.73, 3.73, 5.346], "face": "(0001)", "cells_in_the_ending": 1, "outer_planes_before_relaxing": "Se, Pt at 1.3 Å, Se at 2.6 Å", "on_the_relaxed_bare_face": "each element's outermost atom lies at a depth of 0.0 Å for Se and 1.3 Å for Pt", "bare_work_function_eV": 4.95}, "film": {"formula": "LaMg", "space_group": "Pm-3m", "lattice_lengths_A": [3.963, 3.963, 3.963], "face": "(111)", "cells_in_the_ending": 1, "outer_planes_before_relaxing": "Mg, La at 1.1 Å, Mg at 2.3 Å", "on_the_relaxed_bare_face": "each element's outermost atom lies at a depth of 0.0 Å for Mg and 1.0 Å for La", "note": "The lattice lengths are the unstrained crystal's, and the bare levels the strained film's.", "bare_work_function_eV": 3.41}, "fit": "4 cells of LaMg(111) on 9 of PtSe₂(0001), with [01-1] along [11-20], in 108.5 Å² and 129 atoms; the film is strained by −0.2% and −0.2% in the plane and +0.2% along its normal", "values": {"work_of_separation_J_per_m2": 3.38, "shortest_distance_across_A": 2.52, "contact_potential_eV": -1.53}, "standard_errors": {"work_of_separation_J_per_m2": 0.18, "contact_potential_eV": 0.5}, "definitions": {"work_of_separation_J_per_m2": "The energy to part the interface into two relaxed slabs, with the film still strained.", "shortest_distance_across_A": "The shortest distance between an atom of the substrate and one of the film.", "contact_potential_eV": "The film's work function less the substrate's, on the bare faces that join.", "standard_errors": "Rough allowances for tied endings, a field in a slab, charge in r²SCAN's bands or a semimetal's gap on the k-mesh. They aren't statistical, and leave out the method's own error."}, "search": ["the learned potential PET-MAD, with D3's dispersion, relaxed 32 placings of 2 pairs of endings, and has a work of separation of 1.89 J/m² for this one", "PtSe₂ ends, before relaxing and in one cell of its face, in Se, Pt at 1.3 Å, Se at 2.6 Å", "LaMg ends, before relaxing and in one cell of its face, in Mg, La at 1.1 Å, Mg at 2.3 Å"], "other_endings": ["in the same DFT with LaMg ending in La, Mg at 1.1 Å, La at 2.3 Å, which ranks 0.35 J/m² behind: contact potential −2.46 eV and work of separation 3.02 J/m², with a bare work function of 2.48 eV for LaMg and Mg–Se nearest across (its joined cell's furthest atom, of Se, moved 3.81 Å; less sure, for a rearranged joined cell, the start of a reaction or of mixing and a slab that may have changed form)", "another pair of endings ties with the first, in this ranking or in the potential's alone, so its values could have come first"], "bonding": "shortest distance across 2.52 Å (Mg–Se, the film's atom first); contacts within 1.17 times their covalent radii and 0.7 Å of both atoms' shortest: Mg–Se 18.4 per nm² at 2.52–2.97 Å, Mg–Pt 6.5 per nm² at 2.60–2.88 Å, La–Se 20.3 per nm² at 2.77–3.25 Å, La–Pt 2.8 per nm² at 3.01–3.30 Å", "structure": {"cell_A": [[11.191, 0.0, 0.0], [-5.595, 9.692, 0.0], [0.0, 0.0, 40.32]], "symbols": "Se Pt Se Se Pt Se Se Pt Se Se Pt Se Se Pt Se Se Pt Se Se Pt Se Se Pt Se Se Pt Se Se Pt Se Se Pt Se Se Pt Se Se Pt Se Se Pt Se Se Pt Se Se Pt Se Se Pt Se Se Pt Se Se Pt Se Se Pt Se Se Pt Se Se Pt Se Se Pt Se Se Pt Se Se Pt Se Se Pt Se Se Pt Se La Mg La Mg La Mg La Mg La Mg La Mg La Mg La Mg La Mg La Mg La Mg La Mg La Mg La Mg La Mg La Mg La Mg La Mg La Mg La Mg La Mg La Mg La Mg La Mg", "substrate_atoms": 81, "positions_from_the_learned_potential_A": [[1.87, 1.08, 6.57], [-5.59, 9.69, 7.88], [0.0, 2.15, 9.17], [1.87, 1.08, 11.87], [0.0, 0.0, 13.17], [0.0, 2.15, 14.47], [1.91, 1.0, 17.1], [5.51, 9.65, 18.13], [-0.01, 2.05, 19.73], [0.01, 4.31, 6.57], [-1.86, 3.23, 7.88], [-1.86, 5.38, 9.17], [0.0, 4.31, 11.87], [-1.87, 3.23, 13.17], [-1.87, 5.38, 14.47], [0.01, 4.31, 16.99], [9.31, 3.21, 18.23], [-1.95, 5.41, 19.73], [-1.86, 7.54, 6.57], [-3.72, 6.46, 7.88], [-3.73, 8.61, 9.17], [-1.87, 7.54, 11.87], [-3.73, 6.46, 13.17], [-3.73, 8.61, 14.47], [-1.92, 7.62, 17.1], [7.4, 6.4, 18.13], [-3.36, 8.82, 21.17], [5.6, 1.08, 6.57], [-1.86, 9.69, 7.88], [3.73, 2.15, 9.17], [5.6, 1.08, 11.87], [-1.87, 9.69, 13.17], [3.73, 2.15, 14.47], [5.57, 1.06, 16.62], [3.76, 0.02, 18.34], [3.85, 2.18, 19.57], [3.74, 4.31, 6.57], [1.87, 3.23, 7.88], [1.87, 5.38, 9.17], [3.73, 4.31, 11.87], [1.87, 3.23, 13.17], [1.87, 5.38, 14.47], [3.79, 4.3, 16.98], [1.89, 3.23, 18.27], [2.0, 5.46, 19.71], [1.87, 7.54, 6.57], [0.01, 6.46, 7.88], [0.0, 8.61, 9.17], [1.87, 7.54, 11.87], [0.0, 6.46, 13.17], [0.0, 8.61, 14.47], [1.87, 7.59, 16.97], [0.01, 6.48, 18.27], [0.08, 8.69, 19.56], [9.33, 1.08, 6.57], [1.87, 9.69, 7.88], [7.46, 2.15, 9.17], [9.33, 1.08, 11.87], [1.87, 9.69, 13.17], [7.46, 2.15, 14.47], [9.24, 1.08, 16.91], [1.9, 9.69, 18.19], [7.37, 2.09, 19.54], [7.47, 4.31, 6.57], [5.6, 3.23, 7.88], [5.6, 5.38, 9.17], [7.46, 4.31, 11.87], [5.6, 3.23, 13.17], [5.6, 5.38, 14.47], [7.43, 4.22, 16.91], [5.61, 3.25, 18.19], [5.66, 5.14, 21.18], [5.6, 7.54, 6.57], [3.74, 6.46, 7.88], [3.73, 8.61, 9.17], [5.6, 7.54, 11.87], [3.73, 6.46, 13.17], [3.73, 8.61, 14.47], [5.64, 7.55, 16.98], [3.82, 6.53, 18.11], [3.55, 8.78, 21.18], [-2.75, 9.16, 33.75], [5.64, 1.08, 32.63], [0.04, 7.55, 31.64], [-2.76, 9.16, 30.49], [5.63, 1.09, 29.27], [0.03, 7.55, 28.17], [-2.76, 9.17, 27.03], [5.62, 1.08, 25.45], [0.04, 7.38, 24.8], [-2.63, 9.24, 23.81], [5.52, 1.01, 21.76], [0.04, 6.61, 21.22], [5.64, 4.31, 33.75], [-2.75, 5.93, 32.63], [8.43, 2.7, 31.64], [5.63, 4.32, 30.49], [-2.76, 5.93, 29.27], [8.43, 2.7, 28.17], [5.63, 4.32, 27.03], [-2.79, 5.94, 25.83], [8.54, 2.77, 24.82], [5.63, 4.13, 23.77], [-3.1, 6.16, 22.39], [9.14, 3.12, 21.23], [2.85, 9.16, 33.75], [0.04, 1.08, 32.63], [5.63, 7.55, 31.64], [2.84, 9.16, 30.49], [0.03, 1.09, 29.27], [5.63, 7.55, 28.17], [2.83, 9.17, 27.03], [0.04, 1.05, 25.82], [5.62, 7.54, 25.0], [2.68, 9.25, 23.77], [0.06, 0.67, 22.38], [5.69, 7.58, 19.89], [0.05, 4.31, 33.75], [2.84, 5.93, 32.63], [2.84, 2.7, 31.64], [0.04, 4.32, 30.49], [2.83, 5.93, 29.27], [2.83, 2.7, 28.17], [0.03, 4.32, 27.03], [2.86, 5.95, 25.82], [2.69, 2.79, 24.79], [0.01, 4.3, 23.39], [3.2, 6.14, 22.36], [2.02, 3.18, 21.22]], "relaxed_positions_A": [[1.87, 1.08, 6.57], [-5.59, 9.69, 7.88], [0.0, 2.15, 9.17], [1.87, 1.08, 11.87], [0.0, 0.0, 13.17], [0.0, 2.15, 14.47], [2.35, 0.86, 18.18], [5.7, 10.01, 19.11], [0.01, 2.34, 20.54], [0.01, 4.31, 6.57], [-1.86, 3.23, 7.88], [-1.86, 5.38, 9.17], [0.0, 4.31, 11.87], [-1.87, 3.23, 13.17], [-1.87, 5.38, 14.47], [-0.16, 4.03, 17.3], [9.12, 3.14, 19.29], [-1.9, 5.27, 20.57], [-1.86, 7.54, 6.57], [-3.72, 6.46, 7.88], [-3.73, 8.61, 9.17], [-1.87, 7.54, 11.87], [-3.73, 6.46, 13.17], [-3.73, 8.61, 14.47], [-2.7, 6.77, 17.26], [6.47, 6.15, 18.5], [-3.1, 8.6, 22.24], [5.6, 1.08, 6.57], [-1.86, 9.69, 7.88], [3.73, 2.15, 9.17], [5.6, 1.08, 11.87], [-1.87, 9.69, 13.17], [3.73, 2.15, 14.47], [5.94, 0.52, 17.79], [4.06, -0.95, 17.97], [3.52, 2.46, 23.04], [3.74, 4.31, 6.57], [1.87, 3.23, 7.88], [1.87, 5.38, 9.17], [3.73, 4.31, 11.87], [1.87, 3.23, 13.17], [1.87, 5.38, 14.47], [3.65, 4.39, 17.18], [1.82, 3.07, 16.1], [2.54, 5.17, 20.47], [1.87, 7.54, 6.57], [0.01, 6.46, 7.88], [0.0, 8.61, 9.17], [1.87, 7.54, 11.87], [0.0, 6.46, 13.17], [0.0, 8.61, 14.47], [1.85, 7.46, 17.72], [-0.32, 6.46, 17.66], [0.59, 7.17, 23.06], [9.33, 1.08, 6.57], [1.87, 9.69, 7.88], [7.46, 2.15, 9.17], [9.33, 1.08, 11.87], [1.87, 9.69, 13.17], [7.46, 2.15, 14.47], [9.05, 0.9, 18.42], [1.66, 9.07, 19.56], [7.05, 0.87, 21.62], [7.47, 4.31, 6.57], [5.6, 3.23, 7.88], [5.6, 5.38, 9.17], [7.46, 4.31, 11.87], [5.6, 3.23, 13.17], [5.6, 5.38, 14.47], [7.07, 3.84, 18.18], [4.97, 2.63, 18.2], [6.17, 5.47, 22.72], [5.6, 7.54, 6.57], [3.74, 6.46, 7.88], [3.73, 8.61, 9.17], [5.6, 7.54, 11.87], [3.73, 6.46, 13.17], [3.73, 8.61, 14.47], [5.36, 8.08, 17.69], [3.85, 6.73, 19.03], [4.42, 8.53, 23.03], [-2.24, 8.95, 34.69], [6.15, 0.88, 33.58], [0.55, 7.34, 32.59], [-2.25, 8.96, 31.43], [6.14, 0.88, 30.21], [0.54, 7.34, 29.12], [-2.26, 8.96, 27.97], [6.12, 0.91, 26.54], [0.52, 7.29, 25.96], [-2.0, 9.27, 24.62], [4.37, 0.69, 20.47], [0.4, 6.67, 20.18], [6.15, 4.1, 34.69], [-2.25, 5.72, 33.58], [8.94, 2.49, 32.59], [6.14, 4.11, 31.43], [-2.26, 5.73, 30.21], [8.93, 2.5, 29.12], [6.14, 4.11, 27.97], [-2.3, 5.72, 26.77], [9.06, 2.48, 25.8], [6.14, 3.44, 24.32], [-2.18, 5.92, 23.24], [8.74, 2.82, 21.84], [3.35, 8.95, 34.69], [0.55, 0.88, 33.58], [6.14, 7.34, 32.59], [3.34, 8.96, 31.43], [0.54, 0.88, 30.21], [6.14, 7.34, 29.12], [3.34, 8.96, 27.97], [0.63, 0.82, 26.78], [6.08, 7.3, 25.32], [2.07, 9.44, 23.83], [0.69, 1.12, 23.04], [5.8, 7.61, 20.7], [0.55, 4.1, 34.69], [3.35, 5.72, 33.58], [3.34, 2.49, 32.59], [0.54, 4.11, 31.43], [3.34, 5.73, 30.21], [3.34, 2.5, 29.12], [0.54, 4.11, 27.97], [3.37, 5.77, 26.83], [3.21, 2.64, 25.89], [0.39, 4.2, 24.67], [3.29, 5.7, 23.1], [1.83, 3.4, 18.83]], "largest_force_eV_per_A": 0.076}, "notes_on_the_results": {"warnings": ["PtSe₂ has few states at its Fermi level, which its faces, strain or doping can therefore move, and it's calculated without spin–orbit coupling. On this k-mesh its slab shows a gap of 0.36 eV, within which that level is unsure, and the standard errors allow half of it.", "The joined cell has rearranged, moving an atom of Se in PtSe₂ by 3.6 Å and an atom of Mg in LaMg by 3.8 Å, and another search could end elsewhere.", "The crystals have begun to react or mix, and the values include that. These atoms have lost at least half of their shortest bonds to their own crystal, and are bonded to the other: 7 Se of PtSe₂ (from Pt to Mg), 2 Pt of PtSe₂ (from Se to Mg), 1 Pt of PtSe₂ (from Se to La), 1 Se of PtSe₂ (from Pt to La), 1 La of LaMg (from Mg to Se) and 1 Mg of LaMg (from La to Se).", "The calculated cell of PtSe₂ differs in shape from its measured one by over 5%, so the fit and the strains may not be the real crystal's.", "In the joined cell, through much of the slab of PtSe₂, some distances between neighbours have changed by about 0.6 Å beyond any strain, so it may no longer have the structure that is named.", "In the joined cell, through much of the slab of LaMg, some distances between neighbours have changed by about 0.5 Å beyond any strain, so it may no longer have the structure that is named."]}, "run_times": ["structure search with the learned potential PET-MAD and D3 (129 atoms): 357 s on 16 vCPUs (AMD EPYC).", "r²SCAN+rVV10 relaxation of a slab in our DFT code, 6 runs (48 to 129 atoms): 51 to 2,250 s each on 16 vCPUs (AMD EPYC, Intel Xeon).", "r²SCAN+rVV10 single point of a slab in our DFT code, 2 runs (129 atoms): 824 to 920 s each on 60 vCPUs (Intel Xeon).", "r²SCAN+rVV10 single point of a slab in our DFT code, 3 runs (48 to 81 atoms): 77 to 353 s each on 16 vCPUs (AMD EPYC, Intel Xeon)."]}